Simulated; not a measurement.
{"formula": "CaIr2In3", "space_group": "Cmcm", "property": "electric field gradients and quadrupole couplings", "method": {"name": "r²SCAN", "program": "dft", "known_error": "These runs use's own PAW data, which differ from the ground state's."}, "notes": ["The gradients are for atoms at rest. Vzz is the tensor's principal value of largest size. A coupling is the size of eQVzz/h, for the isotope's tabulated quadrupole moment Q (Stone, IAEA, INDC(NDS)-0833, 2021). A site's number counts its element's sites in the structure's order.", "Spin–orbit coupling is left out, which can move the gradients at and beside Ir and In. In our tests it moved some heavy elements' by next to nothing, and Bi's in Bi₂Se₃ by over half.", "At Ca, In1 and In2, a coarser mesh of k-points may change the gradient by up to a quarter, or by 0.04 × 10²¹ V/m² where it is small."], "caution": "Some of these results are doubtful; see the notes after them.", "values": {"sites": {"Ca": {"Vzz_1e21_V_per_m2": -4.92, "asymmetry": 0.54, "isotope": "43Ca", "quadrupole_coupling_size_MHz": 4.85, "highest_NQR_line_MHz": 1.01}, "Ir": {"Vzz_1e21_V_per_m2": -18.4, "asymmetry": 0.18, "Vzz_axis": "along c (towards a neighbouring Ir)", "isotope": "191Ir", "quadrupole_coupling_size_MHz": 364, "highest_NQR_line_MHz": 183}, "In1": {"Vzz_1e21_V_per_m2": 27.5, "asymmetry": 0.69, "isotope": "115In", "quadrupole_coupling_size_MHz": 514, "highest_NQR_line_MHz": 82.2}, "In2": {"Vzz_1e21_V_per_m2": -17.1, "asymmetry": 0.95, "isotope": "115In", "quadrupole_coupling_size_MHz": 319, "highest_NQR_line_MHz": 49.0}}}, "structure": {"cell": {"a": 9.708, "b": 8.84, "c": 5.909}, "sites": [["Ca", "4c", 0, 0.0991, 0.25], ["Ir", "8e", 0.2691, 0, 0], ["In", "4c", 0, 0.466, 0.25], ["In", "8g", 0.1757, 0.7635, 0.25]], "relaxed_in": "r²SCAN", "starting_structure": "a calculated one from the Alexandria database"}, "ground_state": {"method": "r²SCAN", "program": "dft", "energy_above_hull_meV_per_atom": 51, "magnetic_order": "none"}, "notes_on_the_results": {"notes": ["By Löwdin's projections in the DFT code, Ir's d orbitals hold 8.23 electrons, and dxy + dx²−y² − (dxz + dyz)/2 − dz² is +0.11, with z along the axis of Vzz. These counts move charge from anions to cations, so they compare only between sites with like neighbours, and to about 0.03 electron. A positive imbalance makes Vzz more positive, but uneven p orbitals, which aren't counted, often outweigh it.", "The gradient at Ir is less sure than the known error says.", "Where the asymmetry is near 1, Vzz's sign and axis say little."]}, "run_times": {"this_property": ["r²SCAN single point with electric field gradients (12 atoms, 800 k-points): 82 s on 4 vCPUs (Intel Xeon).", "r²SCAN single point with electric field gradients on a coarser k-mesh as a check (12 atoms, 360 k-points): 80 s on 4 vCPUs (Intel Xeon).", "r²SCAN single point (12 atoms, 360 k-points): 15 s on 16 vCPUs (AMD EPYC).", "Together these used 15 vCPU-minutes."]}}